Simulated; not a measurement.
{"formula": "YPt3Ga4", "space_group": "P4/mmm", "property": "relaxed structure and formation energy", "method": {"name": "r²SCAN", "program": "our DFT code", "known_error": "On alloys and other crystals with few anions or none in our tests, it missed measured formation enthalpies by 0.05 eV per atom and volumes by 1.5% on average. Its competing phases and elements may have used any of our builds. Put on one zero, their energies agreed within 0.13 meV per atom in nine of ten, but about one magnetic run in fifty ended in another state."}, "notes": ["The values with spin–orbit coupling rest on a further run, with no atom moved. All the others leave it out. In our tests on six compounds, our DFT code and VASP differed by 0.01 eV per atom on average in the coupling's effect on the formation energy.", "The hull is built from a list of measured and predicted phases of these elements, in the same method. Most of those were relaxed by a learned potential and then loosely by DFT, which in a few left the potential's cell as it was.", "In our tests the cohesive energies of 22 transition metals missed by 0.4 eV per atom on average, and a compound carries its elements' errors in proportion.", "The states at the Fermi level are averaged over about 0.1 eV.", "A label such as Pt1 counts that element's sites, in the structure's order.", "The formation energy is relative to hcp Y (ferromagnetic in r²SCAN, unlike the real metal; the moments lower that metal by about 40 meV per Y atom), fcc Pt and α-Ga.", "Our list of phases has no other structure of this formula, so none was compared."], "values": {"formation_energy_eV_per_atom": -0.852, "energy_above_hull_meV_per_atom": 42, "cohesive_energy_eV_per_atom": 4.92, "band_gap_eV": 0.0, "states_at_fermi_level_per_eV_per_atom": 0.44, "unenhanced_sommerfeld_coefficient_mJ_per_K2_per_mol_of_atoms": 1.05, "density_g_per_cm3": 10.89, "volume_Å3_per_atom": 18.17, "magnetic_order": "none", "formation_energy_with_spin_orbit_eV_per_atom": -0.835, "band_gap_with_spin_orbit_eV": 0.0, "states_at_fermi_level_with_spin_orbit_per_eV_per_atom": 0.47, "dimensions_of_bonding": 3, "is_polar": false, "nearest_neighbours_Å": {"Pt–Ga": 2.54, "Y–Pt": 3.17}, "neighbours": {"Y": "8 Pt at 3.17 Å and 8 Ga at 3.50 Å", "Pt1": "8 Ga at 2.56 Å [cube]", "Pt2": "4 Ga at 2.54 Å, 1 Pt at 2.65 Å and 4 Y at 3.17 Å", "Ga": "4 Pt (2 at 2.54 and 2 at 2.56 Å), 5 Ga (4 at 2.87 and 1 at 3.11 Å) and 2 Y at 3.50 Å"}, "lowest_mixture_of_other_formulas": [{"formula": "Y4Pt7Ga6", "space_group": "Im-3m", "share_of_atoms": 0.531, "formation_energy_eV_per_atom": -1.127, "structure_is_from": "our own calculations"}, {"formula": "PtGa2", "space_group": "Fm-3m", "share_of_atoms": 0.469, "formation_energy_eV_per_atom": -0.63, "structure_is_from": "the Materials Project"}], "energy_above_that_mixture_meV_per_atom": 42}, "structure": {"cell": {"a": 4.066, "c": 8.796}, "sites": [["Y", "1a", 0, 0, 0], ["Pt", "1b", 0, 0, 0.5], ["Pt", "2h", 0.5, 0.5, 0.1509], ["Ga", "4i", 0, 0.5, 0.3233]], "relaxed_in": "r²SCAN", "before_relaxation": {"source": "a guess, made by putting other elements into a known structure and scaling its cell", "space_group": "P4/mmm", "cell": {"a": 4.22, "c": 8.309}, "sites": [["Y", "1a", 0, 0, 0], ["Pt", "1b", 0, 0, 0.5], ["Pt", "2h", 0.5, 0.5, 0.1604], ["Ga", "4i", 0, 0.5, 0.327]]}}, "notes_on_the_results": {"notes": ["DFT reaches this structure both by itself and after a learned potential has taken the relaxation's first steps. No distortion of lower symmetry was looked for, except any that an order of spins or orbitals brings, so the crystal may be unstable against one.", "No lower state came from starting with parallel spins."]}, "run_times": {"relaxation_and_ground_state": ["The learned potential PET-MAD, first guess at the structure, which DFT may not use (8 atoms): 16 s on 4 vCPUs (AMD EPYC).", "Our DFT code, r²SCAN single point, 6 runs (8 atoms): from 7 s (216 k-points, light settings) to 16 s (576 k-points) on 4 vCPUs (AMD EPYC), summing to 73 s.", "Our DFT code, r²SCAN relaxation, 2 runs (8 atoms, 6 steps): 16 s (100 k-points) and 21 s (256 k-points) on 4 vCPUs (AMD EPYC).", "Our DFT code, r²SCAN relaxation (8 atoms, 576 k-points, 5 steps): 10 s on 16 vCPUs (AMD EPYC).", "Our DFT code, r²SCAN single point with band energies (8 atoms, 294 k-points, bands at 160 k-points): 17 s on 4 vCPUs (AMD EPYC).", "Our DFT code, r²SCAN single point with density of states (8 atoms, 128 k-points, 1,024-point k-mesh for the density of states): 16 s on 4 vCPUs (AMD EPYC).", "Our DFT code, r²SCAN+SOC single point with density of states (8 atoms, 128 k-points, 1,024-point k-mesh for the density of states): 16 s on 16 vCPUs (AMD EPYC).", "Together these used 18 vCPU-minutes."]}}